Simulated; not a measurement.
{"formula": "NaBiSi2O6", "space_group": "C2/c", "property": "relaxed structure and formation energy", "method": {"name": "r²SCAN", "program": "dft", "known_error": "On oxides and halides in our tests, it missed measured formation enthalpies by 0.07 eV per atom and volumes by 1% on average. Its competing phases and elements may have used any of our builds. Put on one zero, their energies agreed within 0.13 meV per atom in nine of ten, but about one magnetic run in fifty ended in another state."}, "notes": ["A learned potential took the relaxation's first steps, and DFT finished it. No distortion of lower symmetry was looked for, except any that an order of spins or orbitals brings, so the crystal may be unstable against one.", "The values with spin–orbit coupling rest on a further run, with no atom moved. All the others leave it out. In our tests on four compounds of Pb, formation energies lay 0.12 eV per atom below measured enthalpies on average without the coupling, and 0.03 below with it.", "The hull is built from a list of measured and predicted phases of these elements, in the same method. Most of those were relaxed by a learned potential and then loosely by DFT, which in a few left the potential's cell as it was.", "Without spin–orbit coupling, which lowers free atoms of Tl, Pb, Bi and Po, the cohesive energy is too high.", "A label such as O1 counts that element's sites, in the structure's order.", "Our list of phases has no other structure of this formula, so none was compared.", "With spin–orbit coupling a gap in r²SCAN is usually too narrow, so it needn't be nearer the real one than the gap without."], "values": {"formation_energy_eV_per_atom": -2.469, "energy_above_hull_meV_per_atom": 20, "cohesive_energy_eV_per_atom": 5.44, "band_gap_eV": 4.26, "gap_is_direct": true, "least_direct_gap_eV": 4.26, "density_g_per_cm3": 5.06, "volume_Å3_per_atom": 12.61, "magnetic_order": "none", "formation_energy_with_spin_orbit_eV_per_atom": -2.421, "band_gap_with_spin_orbit_eV": 3.8, "least_direct_gap_with_spin_orbit_eV": 3.8, "dimensions_of_bonding": 3, "is_polar": false, "nearest_neighbours_Å": {"Si–O": 1.6, "Bi–O": 2.15, "Na–O": 2.28}, "neighbours": {"Na": "6 O (2 at 2.28, 2 at 2.32 and 2 at 2.37 Å) [NaO₆ octahedron, angles 71 to 102°]", "Bi": "8 O (4 at 2.15 to 2.31 and 4 at 3.04 to 3.06 Å)", "Si": "4 O at 1.60 to 1.67 Å [SiO₄ tetrahedron, angles 107 to 116°]", "O1": "1 Si at 1.62 Å, 1 Bi at 2.15 Å and 2 Na at 2.28 and 2.37 Å", "O2": "1 Si at 1.60 Å, 1 Bi at 2.31 Å and 1 Na at 2.32 Å", "O3": "2 Si at 1.66 and 1.67 Å (146° apart) and 2 Bi at 3.04 and 3.06 Å"}, "shortest_distances_of_other_pairs_Å": {"Na–Na": 3.15, "Si–Si": 3.18, "Na–Bi": 3.24, "Bi–Si": 3.29, "Na–Si": 3.36}, "lowest_mixture_of_other_formulas": [{"formula": "Bi4Si3O12", "space_group": "I-43d", "share_of_atoms": 0.475, "formation_energy_eV_per_atom": -2.179, "structure_is_from": "the Materials Project"}, {"formula": "Na2Si2O5", "space_group": "P2_1/c", "share_of_atoms": 0.45, "formation_energy_eV_per_atom": -2.728, "structure_is_from": "the Materials Project"}, {"formula": "SiO2", "space_group": "P3_221", "share_of_atoms": 0.075, "formation_energy_eV_per_atom": -3.021, "structure_is_from": "the Materials Project"}], "energy_above_that_mixture_meV_per_atom": 20}, "structure": {"cell": {"a": 10.293, "b": 9.545, "c": 5.282, "beta": 103.63}, "sites": [["Na", "4e", 0, 0.0895, 0.25], ["Bi", "4e", 0, 0.7136, 0.25], ["Si", "8f", 0.2211, 0.4072, 0.2565], ["O", "8f", 0.1179, 0.1133, 0.67], ["O", "8f", 0.1351, 0.2693, 0.1655], ["O", "8f", 0.1792, 0.4772, 0.5136]], "relaxed_in": "r²SCAN", "before_relaxation": {"source": "a calculated one from the Alexandria database", "space_group": "C2/c", "cell": {"a": 10.395, "b": 9.734, "c": 5.341, "beta": 103.63}, "sites": [["Na", "4e", 0, 0.0902, 0.25], ["Bi", "4e", 0, 0.7145, 0.25], ["Si", "8f", 0.2201, 0.408, 0.2543], ["O", "8f", 0.1189, 0.1123, 0.6709], ["O", "8f", 0.1337, 0.2717, 0.1648], ["O", "8f", 0.1777, 0.4777, 0.5109]]}}, "notes_on_the_results": {"notes": ["Through its 6 O, Na shares edges with 2 Na and 3 Bi, and corners with 6 Si. Through its 8 O, Bi shares edges with 3 Na, 2 Bi and 4 Si, and corners with 4 Si. Through its 4 O, Si shares edges with 2 Bi, and corners with 3 Na, 2 Bi and 2 Si (Si–O–Si 146°).", "The formation energy is relative to bcc Na, rhombohedral Bi, diamond Si and O₂ molecules.", "No moments survive from a start with parallel spins.", "The band gap is direct, at the zone-boundary point k = (1, 0, 0). Here k is in the reciprocal axes of the conventional cell.", "Without spin–orbit coupling, a wide gap in r²SCAN of an oxide of Bi is typically within about 10% of the measured edge of absorption."]}, "run_times": {"relaxation_and_ground_state": ["The learned potential PET-MAD, first guess at the structure, which DFT may not use (20 atoms): 14 s on 4 vCPUs (Intel Xeon).", "r²SCAN single point, 2 runs (20 atoms): 9 s (24 k-points) and 24 s (40 k-points, spin-polarised) on 4 vCPUs (Intel Xeon).", "r²SCAN single point (20 atoms, 144 k-points): 5 s on 16 vCPUs (AMD EPYC).", "r²SCAN relaxation (20 atoms, 40 k-points, 8 steps): 10 s on 16 vCPUs (Intel Xeon).", "r²SCAN single point with band energies (20 atoms, 40 k-points, bands at 87 k-points): 18 s on 16 vCPUs (AMD EPYC).", "r²SCAN single point with band energies (20 atoms, 40 k-points, bands at 5 k-points): 12 s on 4 vCPUs (Intel Xeon).", "r²SCAN+SOC single point with band energies, 2 runs (20 atoms, 24 k-points): 7 s (with a search for the band edges over many further k-points) and 15 s (bands at 10 k-points) on 16 vCPUs.", "Together these used 19 vCPU-minutes."]}}